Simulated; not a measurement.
{"formula": "Tc", "space_group": "P6_3/mmc", "property": "sound speeds, the Debye temperature, and rough estimates of the thermal conductivity", "method": {"name": "Christoffel's equation for sound, starting from the crystal as relaxed in MS2", "program": "VASP 6.6.1", "run_in": "MS2", "by_quantity": ["Debye temperature, longitudinal speed of sound, transverse speed of sound: MS2, from the elastic constants"], "in_general": "The elastic constants, from strained cells in the ground state's own method, give the speeds and the Debye temperature. Cahill's model gives the conductivity of a glass, and Slack's formula a rough one for the crystal, with no scattering calculated and the anharmonicity guessed from Poisson's ratio. In our test on 51 measured crystals, with r²SCAN's elastic constants, Slack's was typically off by a factor of 2.6, either way. The ground state's own program gives the stresses. Our own scripts fit the elastic constants to them, and apply the published formulas."}, "structure": {"cell": {"a": 2.726, "c": 4.375}, "sites": [["Tc", "2c", "1/3", "2/3", 0.25]], "relaxed_in": "MS2", "starting_structure": "a measured one from the Crystallography Open Database"}, "values": {"longitudinal_sound_speed_of_a_polycrystal_in_km/s": 6.63, "shear_sound_speed_of_a_polycrystal_in_km/s": 3.43, "Debye_mean_of_the_sound_speeds_in_km/s": 3.83, "highest_sound_speed_in_any_direction_in_km/s": 7.12, "lowest_sound_speed_in_any_direction_in_km/s": 3.19, "acoustic_impedance_of_a_polycrystal_in_MRayl": 76.6, "Debye_temperature_from_the_elastic_constants_in_K": 472, "least_lattice_thermal_conductivity_at_300_K_by_Cahill's_model_in_W/(m_K)": 1.08, "lattice_thermal_conductivity_at_300_K_by_Slack's_formula_in_W/(m_K)": null}, "notes_on_the_results": {"notes": ["Sound, from the elastic constants by VASP's MS2: in a polycrystal 6.63 km/s lengthwise and 3.43 in shear, from a bulk modulus of 326 GPa, a shear modulus of 136 GPa and a density of 11.55 g/cm³. Its acoustic impedance is 76.6 MRayl.", "The three waves' speeds in km/s are 6.73, 3.37 and 3.19 along a; 7.12, 3.19 and 3.19 along c. Over all directions they range from 3.19 to 7.12.", "Debye temperature: 472 K, from a mean speed of 3.83 km/s, which is over the single crystal's directions and weights the slowest waves most.", "Cahill's model gives 1.08 W/(m K) at 300 K for the conductivity that its lattice would have as a glass, which is roughly the least that it could have.", "In MS2 it is a metal, whose electrons carry and scatter heat, so Slack's estimate is left out."]}, "run_times": {"this_calculation": ["The learned potential PET-OMat, finite-difference Hessian to precondition DFT's relaxation, 4 runs (2 atoms): 1 to 11 s each on 4 vCPUs (AMD EPYC), summing to 23 s.", "VASP, MS2 relaxation in a fixed cell for the elastic constants, 2 runs (2 atoms, 17,100 k-points, 1 step): 56 to 80 s each on 16 vCPUs.", "VASP, MS2 relaxation in a fixed cell for the elastic constants, 2 runs (2 atoms, 17,100 k-points): 28 min (9 steps) and 31 min (7 steps) on 32 vCPUs (AMD EPYC).", "Together these used 32 vCPU-hours."]}}